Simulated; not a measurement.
{"formula": "C16H12CdN6O4", "space_group": "C2/c", "property": "Bader charges", "method": {"name": "r²SCAN+rVV10, with Bader's analysis of the density", "program": "our DFT code", "known_error": "In our tests on over 100 crystals, our DFT code's and VASP's mean charges of an element differed by 0.01 e in the median, and by about 0.3 e at most, in perchlorates, where our DFT code's match a calculation with all the electrons."}, "notes": ["Sites are numbered by element in the order of the structure's list, and are given only where an element's atoms differ by 0.05 e or more.", "A Bader charge is not an oxidation state: in a salt it's usually smaller, and in an alloy it also counts how the atoms share the space.", "Our own script averages the atoms' charges, and gives any maximum of the density on a bond between two like atoms of a non-metal or metalloid to those atoms.", "The remaining notes are on the crystal's structure and ground state.", "The gap in r²SCAN+rVV10 is typically 20 to 30% too narrow, by our tests."], "structure": {"cell": {"a": 24.046, "b": 9.487, "c": 6.908, "beta": 102.77}, "sites": [["Cd", "4e", 0, 0.0771, 0.25], ["C", "8f", 0.0493, 0.3313, 0.971], ["C", "8f", 0.0923, 0.3131, 0.1614], ["C", "8f", 0.0969, 0.1285, 0.6268], ["C", "8f", 0.1138, 0.2173, 0.4773], ["C", "8f", 0.1458, 0.3788, 0.1948], ["C", "8f", 0.1664, 0.2854, 0.5231], ["C", "8f", 0.183, 0.3659, 0.3764], ["C", "8f", 0.2015, 0.2738, 0.7229], ["O", "8f", 0.0471, 0.0696, 0.5832], ["O", "8f", 0.2464, 0.3425, 0.7814], ["N", "8f", 0.0773, 0.2329, 0.3003], ["N", "8f", 0.1308, 0.1113, 0.802], ["N", "8f", 0.1812, 0.1833, 0.842], ["H", "8f", 0.0392, 0.2295, 0.898], ["H", "8f", 0.0096, 0.3732, 0.9999], ["H", "8f", 0.065, 0.402, 0.8706], ["H", "8f", 0.1573, 0.4389, 0.0767], ["H", "8f", 0.2055, 0.1694, 0.9838], ["H", "8f", 0.224, 0.4189, 0.4076]], "relaxed_in": "r²SCAN+rVV10", "starting_structure": "a measured one from the Crystallography Open Database"}, "values": {"mean_charges_e": {"Cd": 1.36, "C": 0.49, "O": -1.25, "N": -0.99, "H": 0.15}, "charges_of_unlike_sites_e": {"C1": -0.03, "C2": 0.58, "C3": 1.42, "C4": 0.53, "C5": -0.01, "C6": -0.01, "C7": -0.01, "C8": 1.46, "N1": -1.33, "N2": -0.77, "N3": -0.89, "H1": 0.09, "H2": 0.03, "H3": 0.02, "H4": 0.08, "H5": 0.53, "H6": 0.13}, "mean_basin_volumes_Å3": {"Cd": 15.0, "C": 8.8, "O": 15.9, "N": 14.4, "H": 5.8}}, "ground_state": {"method": "r²SCAN+rVV10", "program": "our DFT code", "energy_above_hull_meV_per_atom": 205, "magnetic_order": "none"}, "notes_on_the_results": {"notes": ["The basins leave out 2% of the cell, where the density is under 0.001 electrons per bohr³."]}, "run_times": {"this_property": ["Our DFT code, r²SCAN+rVV10 single point with Bader charges (78 atoms, 60 k-points): 52 s on 16 vCPUs (AMD EPYC)."]}}